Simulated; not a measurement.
{"series": "exchange with a surface group, as the crystal changes (reaction: SiH₄(g) + H* → SiH₃* + H₂(g); face: (001)-2×1; cover of the other sites: H)", "what_changes": "the crystal", "about": "These values are gathered from the members' own records, and the series may have further members that aren't given here. A pair of members is compared in the methods that have both. The methods disagree on it if two put it in opposite orders, each by more than any stated margin, and it's otherwise too close to tell if one is within that margin. Signs are counted likewise. A percentage is null where the mean size is within the margin. Agreement between methods doesn't show that they're right.", "quantities": [{"quantity": "the barrier from the lowest earlier minimum on the surface to the saddle, in eV", "methods_and_checks": [{"for": ["3C-SiC, at a surface Si atom"], "about": "Plane-wave PAW DFT on slabs in the DFT code, with no zero-point terms. A learned potential proposed the structures, r²SCAN+rVV10 converged them, and any other method is a single point on those. This sort of step hasn't been checked against measurements. Where 17 of our saddles' energies from the gas were set against experiments, mostly for small molecules on silicon and metals, r²SCAN+rVV10 was off by 0.38 eV on average (70% of their mean size), and too low in 16. On the same structures the error was 0.30 eV (55%) in rev-vdW-DF2, 0.28 eV (51%) in RPBE. RPBE has no dispersion term, so can put a state that dispersion binds, as it does a large adsorbed molecule, far too high. The methods' agreement is therefore also counted without it."}, {"for": ["Ge, at a surface Ge atom", "Si, at a surface Si atom"], "about": "Plane-wave PAW DFT on slabs in the DFT code, with no zero-point terms. A learned potential proposed the structures, r²SCAN+rVV10 converged them, and any other method is a single point on those. This sort of step hasn't been checked against measurements. Where 17 of our saddles' energies from the gas were set against experiments, mostly for small molecules on silicon and metals, r²SCAN+rVV10 was off by 0.38 eV on average (70% of their mean size), and too low in 16. On the same structures the error was 0.30 eV (55%) in rev-vdW-DF2, 0.28 eV (51%) in RPBE. RPBE has no dispersion term, so can put a state that dispersion binds, as it does a large adsorbed molecule, far too high. The methods' agreement is therefore also counted without it. A value “on a cluster” is a hybrid's on the slab, corrected to the named method on a cluster that is cut from it, and so isn't independent of that hybrid's."}], "members": [{"member": "3C-SiC, at a surface Si atom", "r²SCAN+rVV10": 2.36, "HSE06-D3(BJ)": 2.39, "rev-vdW-DF2": 2.24, "RPBE": 2.26, "ωB97M-V": 2.5}, {"member": "Ge, at a surface Ge atom", "r²SCAN+rVV10": 2.4, "CCSD(T) on a cluster": 2.63, "HSE06-D3(BJ)": 2.47, "rev-vdW-DF2": 2.29, "RPBE": 2.21, "ωB97M-V": 2.57}, {"member": "Si, at a surface Si atom", "r²SCAN+rVV10": 2.4, "CCSD(T) on a cluster": 2.63, "HSE06-D3(BJ)": 2.47, "rev-vdW-DF2": 2.29, "RPBE": 2.2, "ωB97M-V": 2.57}], "agreement": {"margin": 0.03, "all methods but RPBE and CCSD(T) on a cluster": {"on_each_member's_sign": {"agree": 3, "disagree": 0}, "on_each_pair's_order": {"agree": 2, "disagree": 0, "too_close_to_tell": 1}}, "all methods": {"on_each_member's_sign": {"agree": 3, "disagree": 0}, "on_each_pair's_order": {"agree": 0, "disagree": 2, "too_close_to_tell": 1}}, "HSE06-D3(BJ) against r²SCAN+rVV10": {"on_each_member's_sign": {"agree": 3, "disagree": 0}, "on_each_pair's_order": {"agree": 2, "disagree": 0, "too_close_to_tell": 1}, "mean_difference": 0.0567, "mean_absolute_difference_as_percent_of_the_mean_size": 2.4, "mean_absolute_difference_in_changes_between_members_as_percent_of_their_mean_size": null}, "rev-vdW-DF2 against r²SCAN+rVV10": {"on_each_member's_sign": {"agree": 3, "disagree": 0}, "on_each_pair's_order": {"agree": 2, "disagree": 0, "too_close_to_tell": 1}, "mean_difference": -0.113, "mean_absolute_difference_as_percent_of_the_mean_size": 4.7, "mean_absolute_difference_in_changes_between_members_as_percent_of_their_mean_size": null}, "ωB97M-V against r²SCAN+rVV10": {"on_each_member's_sign": {"agree": 3, "disagree": 0}, "on_each_pair's_order": {"agree": 2, "disagree": 0, "too_close_to_tell": 1}, "mean_difference": 0.16, "mean_absolute_difference_as_percent_of_the_mean_size": 6.7, "mean_absolute_difference_in_changes_between_members_as_percent_of_their_mean_size": null}, "RPBE against r²SCAN+rVV10": {"on_each_member's_sign": {"agree": 3, "disagree": 0}, "on_each_pair's_order": {"agree": 0, "disagree": 2, "too_close_to_tell": 1}, "mean_difference": -0.163, "mean_absolute_difference_as_percent_of_the_mean_size": 6.8, "mean_absolute_difference_in_changes_between_members_as_percent_of_their_mean_size": null}, "CCSD(T) on a cluster against r²SCAN+rVV10": {"on_each_member's_sign": {"agree": 2, "disagree": 0}, "on_each_pair's_order": {"agree": 0, "disagree": 0, "too_close_to_tell": 1}, "mean_difference": 0.23, "mean_absolute_difference_as_percent_of_the_mean_size": 9.6, "mean_absolute_difference_in_changes_between_members_as_percent_of_their_mean_size": null}}}, {"quantity": "the largest rise on the whole way from the reactants to the products, any desorption included, in eV", "methods_and_checks": [{"for": ["3C-SiC, at a surface Si atom"], "about": "Plane-wave PAW DFT on slabs in the DFT code, with no zero-point terms. A learned potential proposed the structures, r²SCAN+rVV10 converged them, and any other method is a single point on those. This sort of step hasn't been checked against measurements. Where 17 of our saddles' energies from the gas were set against experiments, mostly for small molecules on silicon and metals, r²SCAN+rVV10 was off by 0.38 eV on average (70% of their mean size), and too low in 16. On the same structures the error was 0.30 eV (55%) in rev-vdW-DF2, 0.28 eV (51%) in RPBE. RPBE has no dispersion term, so can put a state that dispersion binds, as it does a large adsorbed molecule, far too high. The methods' agreement is therefore also counted without it."}, {"for": ["Ge, at a surface Ge atom", "Si, at a surface Si atom"], "about": "Plane-wave PAW DFT on slabs in the DFT code, with no zero-point terms. A learned potential proposed the structures, r²SCAN+rVV10 converged them, and any other method is a single point on those. This sort of step hasn't been checked against measurements. Where 17 of our saddles' energies from the gas were set against experiments, mostly for small molecules on silicon and metals, r²SCAN+rVV10 was off by 0.38 eV on average (70% of their mean size), and too low in 16. On the same structures the error was 0.30 eV (55%) in rev-vdW-DF2, 0.28 eV (51%) in RPBE. RPBE has no dispersion term, so can put a state that dispersion binds, as it does a large adsorbed molecule, far too high. The methods' agreement is therefore also counted without it. A value “on a cluster” is a hybrid's on the slab, corrected to the named method on a cluster that is cut from it, and so isn't independent of that hybrid's."}], "members": [{"member": "3C-SiC, at a surface Si atom", "r²SCAN+rVV10": 2.36, "HSE06-D3(BJ)": 2.39, "rev-vdW-DF2": 2.24, "RPBE": 2.37, "ωB97M-V": 2.5}, {"member": "Ge, at a surface Ge atom", "r²SCAN+rVV10": 2.4, "CCSD(T) on a cluster": 2.63, "HSE06-D3(BJ)": 2.47, "rev-vdW-DF2": 2.29, "RPBE": 2.38, "ωB97M-V": 2.57}, {"member": "Si, at a surface Si atom", "r²SCAN+rVV10": 2.4, "CCSD(T) on a cluster": 2.63, "HSE06-D3(BJ)": 2.47, "rev-vdW-DF2": 2.29, "RPBE": 2.38, "ωB97M-V": 2.57}], "agreement": {"margin": 0.03, "all methods but RPBE and CCSD(T) on a cluster": {"on_each_member's_sign": {"agree": 3, "disagree": 0}, "on_each_pair's_order": {"agree": 2, "disagree": 0, "too_close_to_tell": 1}}, "all methods": {"on_each_member's_sign": {"agree": 3, "disagree": 0}, "on_each_pair's_order": {"agree": 0, "disagree": 0, "too_close_to_tell": 3}}, "HSE06-D3(BJ) against r²SCAN+rVV10": {"on_each_member's_sign": {"agree": 3, "disagree": 0}, "on_each_pair's_order": {"agree": 2, "disagree": 0, "too_close_to_tell": 1}, "mean_difference": 0.0567, "mean_absolute_difference_as_percent_of_the_mean_size": 2.4, "mean_absolute_difference_in_changes_between_members_as_percent_of_their_mean_size": null}, "rev-vdW-DF2 against r²SCAN+rVV10": {"on_each_member's_sign": {"agree": 3, "disagree": 0}, "on_each_pair's_order": {"agree": 2, "disagree": 0, "too_close_to_tell": 1}, "mean_difference": -0.113, "mean_absolute_difference_as_percent_of_the_mean_size": 4.7, "mean_absolute_difference_in_changes_between_members_as_percent_of_their_mean_size": null}, "ωB97M-V against r²SCAN+rVV10": {"on_each_member's_sign": {"agree": 3, "disagree": 0}, "on_each_pair's_order": {"agree": 2, "disagree": 0, "too_close_to_tell": 1}, "mean_difference": 0.16, "mean_absolute_difference_as_percent_of_the_mean_size": 6.7, "mean_absolute_difference_in_changes_between_members_as_percent_of_their_mean_size": null}, "RPBE against r²SCAN+rVV10": {"on_each_member's_sign": {"agree": 3, "disagree": 0}, "on_each_pair's_order": {"agree": 0, "disagree": 0, "too_close_to_tell": 3}, "mean_difference": -0.01, "mean_absolute_difference_as_percent_of_the_mean_size": 0.7, "mean_absolute_difference_in_changes_between_members_as_percent_of_their_mean_size": null}, "CCSD(T) on a cluster against r²SCAN+rVV10": {"on_each_member's_sign": {"agree": 2, "disagree": 0}, "on_each_pair's_order": {"agree": 0, "disagree": 0, "too_close_to_tell": 1}, "mean_difference": 0.23, "mean_absolute_difference_as_percent_of_the_mean_size": 9.6, "mean_absolute_difference_in_changes_between_members_as_percent_of_their_mean_size": null}}}, {"quantity": "the saddle's energy from the gas, in eV", "methods_and_checks": [{"for": ["3C-SiC, at a surface Si atom"], "about": "Plane-wave PAW DFT on slabs in the DFT code, with no zero-point terms. A learned potential proposed the structures, r²SCAN+rVV10 converged them, and any other method is a single point on those. This sort of step hasn't been checked against measurements. Where 17 of our saddles' energies from the gas were set against experiments, mostly for small molecules on silicon and metals, r²SCAN+rVV10 was off by 0.38 eV on average (70% of their mean size), and too low in 16. On the same structures the error was 0.30 eV (55%) in rev-vdW-DF2, 0.28 eV (51%) in RPBE. RPBE has no dispersion term, so can put a state that dispersion binds, as it does a large adsorbed molecule, far too high. The methods' agreement is therefore also counted without it."}, {"for": ["Ge, at a surface Ge atom", "Si, at a surface Si atom"], "about": "Plane-wave PAW DFT on slabs in the DFT code, with no zero-point terms. A learned potential proposed the structures, r²SCAN+rVV10 converged them, and any other method is a single point on those. This sort of step hasn't been checked against measurements. Where 17 of our saddles' energies from the gas were set against experiments, mostly for small molecules on silicon and metals, r²SCAN+rVV10 was off by 0.38 eV on average (70% of their mean size), and too low in 16. On the same structures the error was 0.30 eV (55%) in rev-vdW-DF2, 0.28 eV (51%) in RPBE. RPBE has no dispersion term, so can put a state that dispersion binds, as it does a large adsorbed molecule, far too high. The methods' agreement is therefore also counted without it. A value “on a cluster” is a hybrid's on the slab, corrected to the named method on a cluster that is cut from it, and so isn't independent of that hybrid's."}], "members": [{"member": "3C-SiC, at a surface Si atom", "r²SCAN+rVV10": 2.19, "HSE06-D3(BJ)": 2.14, "rev-vdW-DF2": 2.07, "RPBE": 2.37, "ωB97M-V": 2.28}, {"member": "Ge, at a surface Ge atom", "r²SCAN+rVV10": 2.19, "CCSD(T) on a cluster": 2.36, "HSE06-D3(BJ)": 2.15, "rev-vdW-DF2": 2.1, "RPBE": 2.38, "ωB97M-V": 2.3}, {"member": "Si, at a surface Si atom", "r²SCAN+rVV10": 2.21, "CCSD(T) on a cluster": 2.37, "HSE06-D3(BJ)": 2.17, "rev-vdW-DF2": 2.09, "RPBE": 2.38, "ωB97M-V": 2.31}], "agreement": {"margin": 0.03, "all methods but RPBE and CCSD(T) on a cluster": {"on_each_member's_sign": {"agree": 3, "disagree": 0}, "on_each_pair's_order": {"agree": 0, "disagree": 0, "too_close_to_tell": 3}}, "all methods": {"on_each_member's_sign": {"agree": 3, "disagree": 0}, "on_each_pair's_order": {"agree": 0, "disagree": 0, "too_close_to_tell": 3}}, "HSE06-D3(BJ) against r²SCAN+rVV10": {"on_each_member's_sign": {"agree": 3, "disagree": 0}, "on_each_pair's_order": {"agree": 0, "disagree": 0, "too_close_to_tell": 3}, "mean_difference": -0.0433, "mean_absolute_difference_as_percent_of_the_mean_size": 2.0, "mean_absolute_difference_in_changes_between_members_as_percent_of_their_mean_size": null}, "rev-vdW-DF2 against r²SCAN+rVV10": {"on_each_member's_sign": {"agree": 3, "disagree": 0}, "on_each_pair's_order": {"agree": 0, "disagree": 0, "too_close_to_tell": 3}, "mean_difference": -0.11, "mean_absolute_difference_as_percent_of_the_mean_size": 5.0, "mean_absolute_difference_in_changes_between_members_as_percent_of_their_mean_size": null}, "ωB97M-V against r²SCAN+rVV10": {"on_each_member's_sign": {"agree": 3, "disagree": 0}, "on_each_pair's_order": {"agree": 0, "disagree": 0, "too_close_to_tell": 3}, "mean_difference": 0.1, "mean_absolute_difference_as_percent_of_the_mean_size": 4.6, "mean_absolute_difference_in_changes_between_members_as_percent_of_their_mean_size": null}, "RPBE against r²SCAN+rVV10": {"on_each_member's_sign": {"agree": 3, "disagree": 0}, "on_each_pair's_order": {"agree": 0, "disagree": 0, "too_close_to_tell": 3}, "mean_difference": 0.18, "mean_absolute_difference_as_percent_of_the_mean_size": 8.2, "mean_absolute_difference_in_changes_between_members_as_percent_of_their_mean_size": null}, "CCSD(T) on a cluster against r²SCAN+rVV10": {"on_each_member's_sign": {"agree": 2, "disagree": 0}, "on_each_pair's_order": {"agree": 0, "disagree": 0, "too_close_to_tell": 1}, "mean_difference": 0.165, "mean_absolute_difference_as_percent_of_the_mean_size": 7.5, "mean_absolute_difference_in_changes_between_members_as_percent_of_their_mean_size": null}}}, {"quantity": "the adsorption energy, in eV", "methods_and_checks": [{"for": ["3C-SiC, at a surface Si atom"], "about": "Plane-wave PAW DFT on slabs in the DFT code, with no zero-point terms. A learned potential proposed the structures, r²SCAN+rVV10 converged them, and any other method is a single point on those. This sort of step hasn't been checked against measurements. Where 17 of our saddles' energies from the gas were set against experiments, mostly for small molecules on silicon and metals, r²SCAN+rVV10 was off by 0.38 eV on average (70% of their mean size), and too low in 16. On the same structures the error was 0.30 eV (55%) in rev-vdW-DF2, 0.28 eV (51%) in RPBE. RPBE has no dispersion term, so can put a state that dispersion binds, as it does a large adsorbed molecule, far too high. The methods' agreement is therefore also counted without it."}, {"for": ["Ge, at a surface Ge atom", "Si, at a surface Si atom"], "about": "Plane-wave PAW DFT on slabs in the DFT code, with no zero-point terms. A learned potential proposed the structures, r²SCAN+rVV10 converged them, and any other method is a single point on those. This sort of step hasn't been checked against measurements. Where 17 of our saddles' energies from the gas were set against experiments, mostly for small molecules on silicon and metals, r²SCAN+rVV10 was off by 0.38 eV on average (70% of their mean size), and too low in 16. On the same structures the error was 0.30 eV (55%) in rev-vdW-DF2, 0.28 eV (51%) in RPBE. RPBE has no dispersion term, so can put a state that dispersion binds, as it does a large adsorbed molecule, far too high. The methods' agreement is therefore also counted without it. A value “on a cluster” is a hybrid's on the slab, corrected to the named method on a cluster that is cut from it, and so isn't independent of that hybrid's."}], "members": [{"member": "3C-SiC, at a surface Si atom", "r²SCAN+rVV10": -0.17, "HSE06-D3(BJ)": -0.25, "rev-vdW-DF2": -0.17, "RPBE": 0.11, "ωB97M-V": -0.23}, {"member": "Ge, at a surface Ge atom", "r²SCAN+rVV10": -0.21, "CCSD(T) on a cluster": -0.27, "HSE06-D3(BJ)": -0.31, "rev-vdW-DF2": -0.19, "RPBE": 0.17, "ωB97M-V": -0.28}, {"member": "Si, at a surface Si atom", "r²SCAN+rVV10": -0.19, "CCSD(T) on a cluster": -0.26, "HSE06-D3(BJ)": -0.3, "rev-vdW-DF2": -0.2, "RPBE": 0.18, "ωB97M-V": -0.27}], "agreement": {"margin": 0.03, "all methods but RPBE and CCSD(T) on a cluster": {"on_each_member's_sign": {"agree": 3, "disagree": 0}, "on_each_pair's_order": {"agree": 0, "disagree": 0, "too_close_to_tell": 3}}, "all methods": {"on_each_member's_sign": {"agree": 0, "disagree": 3}, "on_each_pair's_order": {"agree": 0, "disagree": 2, "too_close_to_tell": 1}}, "HSE06-D3(BJ) against r²SCAN+rVV10": {"on_each_member's_sign": {"agree": 3, "disagree": 0}, "on_each_pair's_order": {"agree": 1, "disagree": 0, "too_close_to_tell": 2}, "mean_difference": -0.0967, "mean_absolute_difference_as_percent_of_the_mean_size": 50.9, "mean_absolute_difference_in_changes_between_members_as_percent_of_their_mean_size": null}, "rev-vdW-DF2 against r²SCAN+rVV10": {"on_each_member's_sign": {"agree": 3, "disagree": 0}, "on_each_pair's_order": {"agree": 0, "disagree": 0, "too_close_to_tell": 3}, "mean_difference": 0.00333, "mean_absolute_difference_as_percent_of_the_mean_size": 5.3, "mean_absolute_difference_in_changes_between_members_as_percent_of_their_mean_size": null}, "ωB97M-V against r²SCAN+rVV10": {"on_each_member's_sign": {"agree": 3, "disagree": 0}, "on_each_pair's_order": {"agree": 1, "disagree": 0, "too_close_to_tell": 2}, "mean_difference": -0.07, "mean_absolute_difference_as_percent_of_the_mean_size": 36.8, "mean_absolute_difference_in_changes_between_members_as_percent_of_their_mean_size": null}, "RPBE against r²SCAN+rVV10": {"on_each_member's_sign": {"agree": 0, "disagree": 3}, "on_each_pair's_order": {"agree": 0, "disagree": 1, "too_close_to_tell": 2}, "mean_difference": 0.343, "mean_absolute_difference_as_percent_of_the_mean_size": 180.7, "mean_absolute_difference_in_changes_between_members_as_percent_of_their_mean_size": null}, "CCSD(T) on a cluster against r²SCAN+rVV10": {"on_each_member's_sign": {"agree": 2, "disagree": 0}, "on_each_pair's_order": {"agree": 0, "disagree": 0, "too_close_to_tell": 1}, "mean_difference": -0.065, "mean_absolute_difference_as_percent_of_the_mean_size": 32.5, "mean_absolute_difference_in_changes_between_members_as_percent_of_their_mean_size": null}}}, {"quantity": "the reaction energy, in eV", "methods_and_checks": [{"for": ["3C-SiC, at a surface Si atom"], "about": "Plane-wave PAW DFT on slabs in the DFT code, with no zero-point terms. A learned potential proposed the structures, r²SCAN+rVV10 converged them, and any other method is a single point on those. This sort of step hasn't been checked against measurements. Where 17 of our saddles' energies from the gas were set against experiments, mostly for small molecules on silicon and metals, r²SCAN+rVV10 was off by 0.38 eV on average (70% of their mean size), and too low in 16. On the same structures the error was 0.30 eV (55%) in rev-vdW-DF2, 0.28 eV (51%) in RPBE. RPBE has no dispersion term, so can put a state that dispersion binds, as it does a large adsorbed molecule, far too high. The methods' agreement is therefore also counted without it."}, {"for": ["Ge, at a surface Ge atom", "Si, at a surface Si atom"], "about": "Plane-wave PAW DFT on slabs in the DFT code, with no zero-point terms. A learned potential proposed the structures, r²SCAN+rVV10 converged them, and any other method is a single point on those. This sort of step hasn't been checked against measurements. Where 17 of our saddles' energies from the gas were set against experiments, mostly for small molecules on silicon and metals, r²SCAN+rVV10 was off by 0.38 eV on average (70% of their mean size), and too low in 16. On the same structures the error was 0.30 eV (55%) in rev-vdW-DF2, 0.28 eV (51%) in RPBE. RPBE has no dispersion term, so can put a state that dispersion binds, as it does a large adsorbed molecule, far too high. The methods' agreement is therefore also counted without it. A value “on a cluster” is a hybrid's on the slab, corrected to the named method on a cluster that is cut from it, and so isn't independent of that hybrid's."}], "members": [{"member": "3C-SiC, at a surface Si atom", "r²SCAN+rVV10": 0.1, "HSE06-D3(BJ)": -0.04, "rev-vdW-DF2": 0.06, "RPBE": 0.38, "ωB97M-V": 0.15}, {"member": "Ge, at a surface Ge atom", "r²SCAN+rVV10": -0.3, "CCSD(T) on a cluster": -0.28, "HSE06-D3(BJ)": -0.39, "rev-vdW-DF2": -0.33, "RPBE": -0.12, "ωB97M-V": -0.24}, {"member": "Si, at a surface Si atom", "r²SCAN+rVV10": -0.17, "CCSD(T) on a cluster": -0.14, "HSE06-D3(BJ)": -0.28, "rev-vdW-DF2": -0.21, "RPBE": 0.02, "ωB97M-V": -0.09}], "agreement": {"margin": 0.03, "all methods but RPBE and CCSD(T) on a cluster": {"on_each_member's_sign": {"agree": 2, "disagree": 1}, "on_each_pair's_order": {"agree": 3, "disagree": 0}}, "all methods": {"on_each_member's_sign": {"agree": 1, "disagree": 1, "too_close_to_tell": 1}, "on_each_pair's_order": {"agree": 3, "disagree": 0}}, "HSE06-D3(BJ) against r²SCAN+rVV10": {"on_each_member's_sign": {"agree": 2, "disagree": 1}, "on_each_pair's_order": {"agree": 3, "disagree": 0}, "mean_difference": -0.113, "mean_absolute_difference_as_percent_of_the_mean_size": 59.6, "mean_absolute_difference_in_changes_between_members_as_percent_of_their_mean_size": 12.5}, "rev-vdW-DF2 against r²SCAN+rVV10": {"on_each_member's_sign": {"agree": 3, "disagree": 0}, "on_each_pair's_order": {"agree": 3, "disagree": 0}, "mean_difference": -0.0367, "mean_absolute_difference_as_percent_of_the_mean_size": 19.3, "mean_absolute_difference_in_changes_between_members_as_percent_of_their_mean_size": 2.5}, "ωB97M-V against r²SCAN+rVV10": {"on_each_member's_sign": {"agree": 3, "disagree": 0}, "on_each_pair's_order": {"agree": 3, "disagree": 0}, "mean_difference": 0.0633, "mean_absolute_difference_as_percent_of_the_mean_size": 33.3, "mean_absolute_difference_in_changes_between_members_as_percent_of_their_mean_size": 7.5}, "RPBE against r²SCAN+rVV10": {"on_each_member's_sign": {"agree": 2, "disagree": 0, "too_close_to_tell": 1}, "on_each_pair's_order": {"agree": 3, "disagree": 0}, "mean_difference": 0.217, "mean_absolute_difference_as_percent_of_the_mean_size": 114.0, "mean_absolute_difference_in_changes_between_members_as_percent_of_their_mean_size": 25.0}, "CCSD(T) on a cluster against r²SCAN+rVV10": {"on_each_member's_sign": {"agree": 2, "disagree": 0}, "on_each_pair's_order": {"agree": 1, "disagree": 0}, "mean_difference": 0.025, "mean_absolute_difference_as_percent_of_the_mean_size": 10.6, "mean_absolute_difference_in_changes_between_members_as_percent_of_their_mean_size": 7.7}}}]}